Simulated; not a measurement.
{"formula": "YRhIr", "space_group": "Imma", "property": "orbital make-up of the electronic states", "method": {"name": "r²SCAN, with Löwdin's projections of the states", "program": "our DFT code", "known_error": "In our tests on 61 crystals, our DFT code and VASP agreed within 0.05 eV on a centre and 1 point on a share nine times in ten, but another choice of orbitals often changes a share by 10 to 60% of itself, and typically moves a centre by 0.1 eV, or by 0.3 for an early metal's d and 0.7 for a metal's p."}, "notes": ["Our DFT code projects the states on free atoms' orbitals, made orthogonal by Löwdin's method, and our own script averages over energy, so counts and shares are approximate.", "A shell's centre is the mean energy of the middle 80% of its filled states, over all its element's atoms, and its marks are the means around their 10% and 90% points. Its count includes its share of the bonds, so a formally empty shell has one too.", "Energies are from the Fermi level, and states are counted down to −12 eV, or −17 for Y 4d. A shell may have gaps between its marks, so its centre is a mean and needn't be a level. Weight in a distant band can pull a mark far out, and the centre too.", "Densities of states are of both spins, and are converged to about 5%, except beside narrow peaks and in dips. Those at the Fermi level are averaged over about 0.1 eV, so beside a steep edge they take in its tail.", "The rest of the states lies in shells that aren't named, such as most elements' outer s, or in no orbital, as between the atoms. Most metals' empty p shells aren't projected on, so their neighbours' counts and shares take in part of that weight.", "The d shell of Y is wide enough to take in part of the neighbours' states, so its weight in the filled states and at the Fermi level can be too high.", "These states are calculated without spin–orbit coupling, which would split Ir 5d."], "values": {"filled_shells": {"Y 4d": {"electrons_per_atom": 2.1, "centre_eV": -2.79, "lower_mark_eV": -5.0, "upper_mark_eV": -0.8}, "Rh 4d": {"electrons_per_atom": 8.3, "centre_eV": -2.7, "lower_mark_eV": -4.8, "upper_mark_eV": -0.8}, "Ir 5d": {"electrons_per_atom": 8.0, "centre_eV": -2.94, "lower_mark_eV": -4.9, "upper_mark_eV": -0.7}}, "states_at_the_fermi_level_per_eV_per_atom": 0.49, "mean_states_per_eV_per_atom_in_ranges_from_the_fermi_level": {"−1.5 to 0 eV": 1.1, "−0.3 to 0 eV": 0.77, "0 to 0.3 eV": 0.48, "0 to 1.5 eV": 0.65}, "shares_at_the_fermi_level_percent": {"Ir 5d": 40, "Rh 4d": 28, "Y 4d": 23, "the rest": 9}, "states_at_the_fermi_level_per_eV_per_atom_of_its_element": {"Y 4d": 0.34, "Rh 4d": 0.42, "Ir 5d": 0.6}}, "structure": {"cell": {"a": 5.313, "b": 5.303, "c": 7.538}, "sites": [["Y", "4e", 0, 0.25, 0.6239], ["Rh", "4a", 0, 0, 0], ["Ir", "4c", 0.25, 0.25, 0.25]], "relaxed_in": "r²SCAN", "starting_structure": "a calculated one from the Alexandria database"}, "ground_state": {"method": "r²SCAN", "program": "our DFT code", "energy_above_hull_meV_per_atom": 0, "magnetic_order": "none"}, "notes_on_the_results": {"notes": ["Within 1.5 eV of the Fermi level the density of states, per eV and atom and averaged over about 0.1 eV, is highest (1.74) at −1.10 eV. Within 1.5 eV of the Fermi level it is lowest (0.33) at the upper end of that range."]}, "run_times": {"this_property": ["Our DFT code, r²SCAN single point with density of states (6 atoms, 10×10×10 k-mesh, 17×17×17 k-mesh for the density of states): 23 s on 16 vCPUs (AMD EPYC)."]}}